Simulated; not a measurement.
{"formula": "Rb4Cu2BiSb", "space_group": "Amm2", "property": "effective masses", "method": {"name": "r²SCAN+rVV10 without spin–orbit coupling or phonons, as the bare bands' conductivity masses, averaged over each edge's carriers at 300 K", "program": "The DFT code and BoltzTraP2 26.3.1", "known_error": "Without spin–orbit coupling, masses in compounds of Tl, Pb, Bi, Po or At can be far off, and in our tests on two lead chalcogenides were about four times the measured ones or more."}, "notes": ["A carrier's mass is the harmonic mean over directions.", "The distance to the next band is the least at one k-point, among the states within 0.1 eV of the edge.", "Spin–orbit coupling on its heavy atoms can change the masses markedly.", "Coordinates of k are in the reciprocal axes of the conventional cell.", "The remaining notes are on the crystal's structure and ground state.", "Without spin–orbit coupling, a narrow gap in r²SCAN+rVV10 of a compound of Sb, Te, Hg or Tl can be too wide as well as too narrow.", "With spin–orbit coupling a gap in r²SCAN+rVV10 is usually too narrow, so it needn't be nearer the real one than the gap without."], "structure": {"cell": {"a": 6.554, "b": 11.069, "c": 7.924}, "sites": [["Rb", "4d", 0, 0.162, 0], ["Rb", "4e", 0.5, 0.1692, 0.334], ["Cu", "4c", 0.2791, 0, 0.6729], ["Bi", "2a", 0, 0, 0.4424], ["Sb", "2b", 0.5, 0, 0.9276]], "relaxed_in": "r²SCAN+rVV10", "starting_structure": "a calculated one from the Open Quantum Materials Database"}, "values": {"electron_mass_mₑ": 0.29, "electron_masses_by_direction_mₑ": {"along a": 0.26, "along c": 0.27, "along b": 0.35}, "electron_density_of_states_mass_mₑ": 0.28, "effective_density_of_conduction_states_at_300_K_per_cm3": 3.6e+18, "conduction_bottom_at": "Γ", "distance_to_the_next_conduction_band_eV": 0.26, "hole_mass_mₑ": 1.3, "hole_masses_by_direction_mₑ": {"along c": 0.77, "along a": 1.0, "along b": 11}, "hole_density_of_states_mass_mₑ": 3.5, "effective_density_of_valence_states_at_300_K_per_cm3": 1.6e+20, "valence_top_at": "zone-boundary point k = (0.5, 0.5, 0.5)", "distance_to_the_next_valence_band_eV": 0.13}, "ground_state": {"method": "r²SCAN+rVV10", "program": "dft", "energy_above_hull_meV_per_atom": 59, "magnetic_order": "none"}, "run_times": {"this_property": ["r²SCAN+rVV10 single point with band energies (8 atoms, 36 k-points, bands at 39 k-points): 27 s on 4 vCPUs (Intel Xeon).", "r²SCAN+rVV10 single point with band energies, 5 runs (8 atoms, 36 k-points): from 17 s (bands at 212 k-points) to 32 s (bands at 320 k-points) on 16 vCPUs (Intel Xeon), summing to 2.0 min.", "BoltzTraP2, band interpolation and Boltzmann transport (8 atoms, 5 bands, 708 irreducible k-points): 13 s on 4 vCPUs (Intel Xeon).", "Together these used 34 vCPU-minutes."]}}